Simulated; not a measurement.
{"formula": "CsSrCl3", "space_group": "P4/mbm", "property": "effective masses", "method": {"name": "r²SCAN+rVV10 without spin–orbit coupling or phonons, as the bare bands' conductivity masses, averaged over each edge's carriers at 300 K", "program": "The DFT code and BoltzTraP2 26.3.1", "known_error": "We have no test on bands as narrow as its holes', whose masses depend strongly on the functional, and whose real carriers often hop as small polarons, while in our tests the electrons' masses of 12 semiconductors were 8% off HSE06's."}, "notes": ["A carrier's mass is the harmonic mean over directions.", "The distance to the next band is the least at one k-point, among the states within 0.1 eV of the edge.", "Spin–orbit coupling splits a degenerate valence top, and can make the holes' density-of-states mass lighter.", "The remaining notes are on the crystal's structure and ground state.", "The gap of a halide in r²SCAN+rVV10 is typically 25 to 35% too narrow, by our tests."], "values": {"electron_mass_mₑ": 0.42, "electron_masses_by_direction_mₑ": {"in the ab plane": 0.41, "along c": 0.45}, "electron_density_of_states_mass_mₑ": 0.42, "effective_density_of_conduction_states_at_300_K_per_cm3": 6.8e+18, "conduction_bottom_at": "Γ", "distance_to_the_next_conduction_band_eV": 0.46, "hole_mass_mₑ": 3.9, "hole_masses_by_direction_mₑ": {"in the ab plane": 5.2, "along c": 2.7}, "hole_density_of_states_mass_mₑ": 6.9, "effective_density_of_valence_states_at_300_K_per_cm3": 4.6e+20, "valence_top_at": "Z", "distance_to_the_next_valence_band_eV": 0.0}, "structure": {"cell": {"a": 7.775, "c": 5.727}, "sites": [["Cs", "2c", 0, 0.5, 0.5], ["Sr", "2a", 0, 0, 0], ["Cl", "2b", 0, 0, 0.5], ["Cl", "4g", 0.1861, 0.6861, 0]], "relaxed_in": "r²SCAN+rVV10", "starting_structure": "a calculated one from the Materials Cloud three-dimensional crystals database, as copied in the data set Massive Atomic Diversity"}, "ground_state": {"method": "r²SCAN+rVV10", "program": "dft", "energy_above_hull_meV_per_atom": 21, "magnetic_order": "none"}, "notes_on_the_results": {"notes": ["Two bands meet at the valence top, to within 5 meV."]}, "run_times": {"this_property": ["r²SCAN+rVV10 single point with band energies, 2 runs (10 atoms, 36 k-points): 12 s (bands at 24 k-points) and 13 s (bands at 26 k-points) on 4 vCPUs (AMD EPYC).", "r²SCAN+rVV10 single point with band energies, 4 runs (10 atoms, 36 k-points): from 8 s (bands at 248 k-points) to 16 s (bands at 320 k-points) on 16 vCPUs (AMD EPYC), summing to 48 s.", "BoltzTraP2, band interpolation and Boltzmann transport (10 atoms, 10 bands, 400 irreducible k-points): 14 s on 4 vCPUs (AMD EPYC).", "Together these used 15 vCPU-minutes."]}}